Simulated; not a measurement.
{"formula": "Y4GaPS2", "space_group": "P2/m", "property": "plasma frequency and Fermi velocity", "method": {"name": "r²SCAN", "program": "The DFT code and BoltzTraP2 26.3.1", "known_error": "In our tests on 28 metals, its plasma frequencies missed the measured ones by 13% in the median and were mostly too high, most of all in the magnets Fe and FeSn, at 1.7 and 2.6 times the measured."}, "notes": ["BoltzTraP2 interpolated the bands from 300 irreducible k-points. The sums over the Fermi surface are at 300 K, without spin–orbit coupling. The plasma frequency is Drude's, unscreened. All electrons are taken to have one mean free path λ, which isn't calculated. Correlations that make electrons heavier are left out."], "structure": {"cell": {"a": 7.002, "b": 3.939, "c": 7.003, "beta": 108.89}, "sites": [["Y", "2m", 0.2533, 0, 0.7572], ["Y", "2n", 0.2551, 0.5, 0.2515], ["Ga", "1a", 0, 0, 0], ["P", "1e", 0.5, 0.5, 0], ["S", "1f", 0, 0.5, 0.5], ["S", "1g", 0.5, 0, 0.5]], "relaxed_in": "r²SCAN", "starting_structure": "a calculated one from the Alexandria database"}, "values": {"plasma_frequency_eV": 2.57, "rms_fermi_velocity_1e5_m_per_s": 5.4, "resistivity_times_mean_free_path_1e-16_ohm_m2": 41.1, "lowest_plasma_frequency_eV": 2.5, "highest_plasma_frequency_eV": 2.71, "resistivity_times_mean_free_path_along_best_axis_1e-16_ohm_m2": 39.1, "resistivity_times_mean_free_path_along_worst_axis_1e-16_ohm_m2": 44.1}, "ground_state": {"method": "r²SCAN", "program": "dft", "energy_above_hull_meV_per_atom": 58, "magnetic_order": "none"}, "notes_on_the_results": {"notes": ["The plasma frequency is 2.71 eV at 2° from a, 2.51 at 2° from the normal to the ab plane and 2.50 along b, with a root mean square of 2.57. On their own k-mesh, these sums have 0.20 states per eV and atom at the Fermi level.", "The resistivity times λ is 39.1 × 10⁻¹⁶ Ω m² at 6° from the normal to the bc plane, 40.6 along b and 44.1 at 6° from c, with a harmonic mean of 41.1."]}, "run_times": {"this_property": ["r²SCAN single point with band energies, 3 runs (8 atoms, 240 k-points): from 8 s (bands at 113 k-points) to 16 s (bands at 320 k-points) on 16 vCPUs (AMD EPYC), summing to 33 s.", "BoltzTraP2, band interpolation and Boltzmann transport, 2 runs (8 atoms, 4 bands): 5 s (113 irreducible k-points) and 6 s (300 irreducible k-points) on 4 vCPUs (AMD EPYC).", "Together these used 9.5 vCPU-minutes."]}}